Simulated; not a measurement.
{"formula": "UHSe2", "space_group": "R3m", "property": "altermagnetism and spin splitting", "method": {"name": "r²SCAN+rVV10", "program": "dft", "known_error": "Its classing of a given order agreed with a second analysis for all 137 antiferromagnets in our tests, so it is as sure as the calculated order and structure."}, "notes": ["These values belong to the calculated collinear order, which may well not be the real one, and another order would have others.", "The values leave out spin–orbit coupling.", "The remaining notes are on the crystal's structure and ground state.", "A partly filled 5f shell has several states in r²SCAN, and a calculation can end in one that is up to 0.1 eV per atom above the lowest, with another gap and another ranking of the magnetic orders.", "The moments on uranium are the spins alone, without the orbital moment, which opposes the spin and is usually as large or larger. The real moments on uranium, and their order, may be quite different, or they may vanish.", "r²SCAN puts the filled 5f levels of uranium too high and the empty ones too low, so the real gap may be much wider than r²SCAN's.", "With spin–orbit coupling a gap in r²SCAN+rVV10 is usually too narrow, so it needn't be nearer the real one than the gap without.", "r²SCAN+rVV10 can choose the wrong magnetic order, or give one to a crystal that really has none."], "caution": "The crystal's structure or ground state is in some doubt; see the notes after the results.", "values": {"is_altermagnet": false, "largest_spin_moment_within_a_sphere_μB": 0.99}, "structure": {"cell": {"a": 3.808, "c": 19.804}, "sites": [["U", "3a", 0, 0, 0], ["H", "3a", 0, 0, 0.3334], ["Se", "3a", 0, 0, 0.5773], ["Se", "3a", 0, 0, 0.7559]], "relaxed_in": "r²SCAN+rVV10", "starting_structure": "a calculated one from the Alexandria database"}, "ground_state": {"method": "r²SCAN+rVV10", "program": "dft", "energy_above_hull_meV_per_atom": 89, "magnetic_order": "antiferromagnetic", "kind_of_order_is_decided_in_this_method": false}, "notes_on_the_results": {"notes": ["In the calculated order, spins are parallel out to 6.60 Å, and opposed in all of the U–U pairs at 6.96 Å and in none at 7.62 Å. The real crystal's pattern can be another.", "It isn't an altermagnet, since a translation takes one spin's atoms to the other's, which makes the two spins' bands the same at every k-point. None of the orders that were searched is one.", "The remaining notes are on the crystal's structure and ground state.", "The magnetic order is undecided, since the lowest states are too close to rank with confidence."]}}